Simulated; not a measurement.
{"compound": "Pd(C11H21N2)2", "formula": "C22H42N4Pd", "g_per_mol": 469.0, "ligands_with_charges_guessed_from_their_bond_lengths": {"C11H21N2": "CC(=CC(C)=NC(C)C)[N-]C(C)C, bound by 2 N"}, "crystal": "The start is a measured structure (at 100 K, Tian et al., 2006, doi:10.1021/om0606486; COD 4074449). As it's used here, it's in P-1 and is made of molecules, with 2 C22H42N4Pd in a primitive cell.", "method": "Plane-wave PAW DFT in VASP 6.6.1, at 520 eV, without spin–orbit coupling. rev-vdW-DF2 relaxed the crystal, with its cell and in its starting symmetry unless a mode at Γ proved clearly unstable, and the free molecule. r²SCAN-D4, r²SCAN+rVV10 and, in all but the dearest crystals, PBE0-D4 are single points on those structures. The compound is taken to stay this crystal and to evaporate whole: melting, other crystal forms, the loss of a ligand and decomposition weren't calculated, so a value doesn't show that it can be sublimed. Each molecule is in a cube that keeps it over 9 Å from its images, with a dipole correction. The crystal's k-mesh is 2×2×1 for its energies, in a primitive cell of 8.1×9.6×16.6 Å, and repeats over at least 10.5 Å for its relaxation. PBE0's exact exchange is cut off at 7 Å in both phases. No larger or smaller molecule was tried in the vapour. Its vibrations weren't calculated, so it has no vapour pressure, and the crystal's stability is untested.", "known_errors": ["In a check against measurements, rev-vdW-DF2 met our marks for enthalpies and temperatures, but missed our mark for changes between like compounds. They're mostly halides, carbonyls, cyclopentadienyls and β-diketonates, with no amide or alkoxide. Some vibrations, single points and gases' shapes were redone after its first scores.", "On 69 measured crystals the enthalpy's mean error was 13% in rev-vdW-DF2, 13% in r²SCAN-D4, 19% in r²SCAN+rVV10 and 11% in PBE0-D4, with biases of +8%, +3%, +17% and +3%. Part of that is the measurements', as two of one compound differ by 13% on average, in the 39 that have several. In rev-vdW-DF2 the change between 92 like pairs was off by 14 kJ/mol (81% of its mean size), with the right sign in 40 of the 53 changes of 10 kJ/mol or more.", "On 29, the kelvins at which a measured pressure is reached were off by 8%, 12%, 8% and 12%, in that order of methods, and the pressures by a mean 1.0, 1.6, 1.0 and 1.7 powers of ten. For the 16 metal-organics, hypothetical packings included, log10 of the calculated pressure over the measured one averaged +1.2, +1.9, +0.1 and +2.4, and 9 M(acac)3's entropies of sublimation were 12 to 20% too high, which r²SCAN+rVV10's high enthalpies offset.", "Hypothetical packings were off by 24% in 25 enthalpies and 15% in 6 temperatures, in rev-vdW-DF2. The worst temperature, ZrBr4's, was off by -44%.", "A second DFT program, our DFT code, repeated 44 early crystals' static energies on the same structures. It differed by a mean 1.5% in r²SCAN+rVV10, but was always lower in rev-vdW-DF2: by 4 to 7% for compounds with carbon, and by up to 18% for halides.", "In small crystals, 680 eV (six tested) or finer grids (five) moved the static energies by 0.6% at most. Another 3 Å on the least vacuum and the mesh's least repeat (eleven) moved them by up to 0.3%, or 2% in SbI3. A larger cell for the vibrations moved six crystals' entropies by up to 1.6%, and their lowest optical modes by up to 7%, but in 39 whose first cell had forces of over 0.04 eV/Å it moved the entropy by up to 6%, and in 17 of those a low mode by 10 to 58%. ", "For a random 30 early molecules of over 35 atoms, a longer search of the gas's shapes, from another seed, gained at most 0.6 kJ/mol (0.3% of the static energy). "], "spin": {"net_unpaired_electrons": "0", "about": "The lowest that was found in r²SCAN, for the molecule in its starting shape. It's held in both phases, with the crystal's molecules parallel.", "others_in_kJ_per_mol_above_it": {"2": 195}}, "sublimation": [{"change": "Pd(C11H21N2)2, crystal → Pd(C11H21N2)2, gas", "static_energy_kJ_per_mol": {"rev-vdW-DF2": 141.2, "r²SCAN-D4": 124.8, "r²SCAN+rVV10": 145.3, "PBE0-D4": 116.8, "range": "28.5 kJ/mol, 22% of their mean size"}, "enthalpy_at_298_K_kJ_per_mol_guessed_as_2RT_less": {"rev-vdW-DF2": 136.2, "r²SCAN-D4": 119.8, "r²SCAN+rVV10": 140.3, "PBE0-D4": 111.8, "range": "28.5 kJ/mol, 22% of their mean size"}}], "parts_of_the_first_static_energy_kJ_per_mol": {"parting_the_rigid_molecules_in_rev-vdW-DF2": 144.6, "their_relaxing_in_the_gas_in_rev-vdW-DF2": -3.4, "the_D4_term_of_r²SCAN-D4": 90.6, "the_D4_term_of_PBE0-D4": 138.9}, "in_rev-vdW-DF2": {"mean_bonds_Å": {"measured": {"Pd–N": 2.041}, "relaxed_crystal": {"Pd–N": 2.052}, "gas": {"Pd–N": 2.054}}, "crystal": {"density_g_per_cm3": 1.357, "short_contacts_between_molecules_Å": {"H···H": 2.19, "C···H": 2.8, "C···C": 3.59}, "space_group": "P-1", "hall_symbol": "-P 1", "cell_Å_and_degrees": [8.063, 9.613, 16.619, 95.423, 97.103, 114.536], "fractional_sites": "Pd 0.0000 0.0000 0.5000; Pd 0.0000 0.5000 0.0000; N 0.0856 0.0752 0.3940; N 0.0369 0.8109 0.4544; N 0.8495 0.3049 0.0464; N 0.1503 0.5697 0.1171; C 0.3219 0.9862 0.4189; C 0.2463 0.0783 0.3813; C 0.2073 0.8430 0.4401; C 0.3523 0.1766 0.3225; C 0.2826 0.7227 0.4417; C 0.7718 0.9987 0.3200; C 0.9884 0.2817 0.3553; C 0.7098 0.6327 0.4579; C 0.8540 0.5972 0.3392; C 0.9744 0.1185 0.3329; C 0.8920 0.6502 0.4324; C 0.1362 0.3146 0.1133; C 0.9470 0.2331 0.0779; C 0.2149 0.4749 0.1462; C 0.8544 0.0607 0.0803; C 0.3697 0.5314 0.2202; C 0.6384 0.2690 0.1458; C 0.5615 0.3401 0.0110; C 0.3448 0.8584 0.1502; C 0.0056 0.7405 0.1552; C 0.6532 0.2502 0.0544; C 0.1827 0.7161 0.1677; H 0.4636 0.0074 0.4136; H 0.3592 0.2940 0.3320; H 0.2864 0.1256 0.2579; H 0.4942 0.1857 0.3304; H 0.2393 0.6527 0.4907; H 0.4348 0.7813 0.4526; H 0.2357 0.6416 0.3832; H 0.6835 0.0305 0.2766; H 0.7223 0.9924 0.3791; H 0.7569 0.8826 0.2957; H 0.1331 0.3703 0.3683; H 0.9254 0.2892 0.4097; H 0.9146 0.3094 0.3035; H 0.7233 0.6629 0.5244; H 0.6045 0.5119 0.4383; H 0.6602 0.7093 0.4279; H 0.9790 0.6061 0.3156; H 0.8005 0.6699 0.3076; H 0.7491 0.4757 0.3230; H 0.0231 0.1135 0.2738; H 0.9397 0.5724 0.4633; H 0.2097 0.2475 0.1336; H 0.7548 0.9963 0.0232; H 0.7777 0.0330 0.1316; H 0.9599 0.0161 0.0880; H 0.4725 0.6512 0.2214; H 0.4409 0.4557 0.2197; H 0.3156 0.5279 0.2783; H 0.7037 0.2083 0.1813; H 0.4919 0.2233 0.1529; H 0.7081 0.3930 0.1725; H 0.6403 0.4652 0.0345; H 0.4192 0.3033 0.0233; H 0.5557 0.3241 0.9444; H 0.4744 0.8447 0.1563; H 0.3683 0.9603 0.1944; H 0.3129 0.8805 0.0877; H 0.8867 0.6402 0.1675; H 0.9725 0.7562 0.0912; H 0.0244 0.8441 0.1972; H 0.5760 0.1252 0.0279; H 0.2138 0.7063 0.2331"}, "gas": {"Pd(C11H21N2)2": {"search": "The learned potential OrbMol-v2 relaxed 40 shaken starts, with any groups turned, and no other isomer tried. DFT relaxed the shape that it has in the crystal's start, and the potential's lowest. The second ended lower, by 0.5 kJ/mol.", "ligand_atoms_at_bonding_distance": "Pd has 4 N", "dipole_D": 0.23, "structure_Å": "Pd 0.019 0.041 -0.029; N -1.438 0.731 -1.298; N 1.278 0.950 -1.378; N -1.275 -0.817 1.309; N 1.442 -0.801 1.200; C -0.253 2.807 -1.450; C 0.081 -2.789 1.211; C -1.415 2.015 -1.618; C 1.034 2.246 -1.578; C -1.144 -2.134 1.457; C 1.318 -2.115 1.359; C -2.601 2.678 -2.287; C 2.139 3.176 -2.042; C -2.292 -2.977 1.974; C 2.500 -2.961 1.789; C -1.722 -1.489 -2.312; C -3.639 -0.473 -1.042; C 2.763 -1.053 -1.596; C 1.939 0.170 -3.613; C -2.387 1.372 1.714; C -1.763 -0.104 3.623; C 2.186 0.056 3.384; C 2.824 1.281 1.301; C -2.417 -0.182 -1.921; C 2.365 0.314 -2.142; C -2.229 -0.079 2.157; C 2.533 -0.095 1.894; H -0.350 3.885 -1.575; H 0.091 -3.879 1.245; H -3.563 2.321 -1.891; H -2.596 2.491 -3.374; H -2.542 3.765 -2.145; H 1.819 4.219 -1.921; H 2.389 3.026 -3.104; H 3.063 3.022 -1.461; H -2.412 -2.890 3.066; H -3.250 -2.683 1.515; H -2.104 -4.034 1.747; H 3.400 -2.730 1.195; H 2.755 -2.803 2.849; H 2.261 -4.025 1.661; H -2.437 -2.164 -2.809; H -1.317 -1.996 -1.421; H -0.887 -1.295 -3.001; H -3.335 -1.002 -0.130; H -4.346 -1.112 -1.595; H -4.170 0.446 -0.752; H 3.493 -1.518 -2.278; H 1.881 -1.711 -1.524; H 3.216 -0.985 -0.600; H 1.590 1.125 -4.033; H 1.112 -0.553 -3.689; H 2.777 -0.196 -4.229; H -2.826 1.457 0.714; H -3.032 1.907 2.429; H -1.403 1.869 1.688; H -1.548 -1.122 3.976; H -0.842 0.490 3.726; H -2.533 0.335 4.278; H 3.046 0.457 3.944; H 1.344 0.756 3.496; H 1.891 -0.904 3.834; H 3.207 1.216 0.275; H 1.908 1.893 1.283; H 3.577 1.791 1.922; H -2.777 0.291 -2.853; H 3.263 0.964 -2.107; H -3.222 -0.571 2.099; H 3.459 -0.698 1.815"}}}, "run_times": ["r²SCAN single point on a molecule, to choose its spin, in VASP, 2 runs (69 atoms): 52 to 134 s each on 32 vCPUs (AMD EPYC).", "rev-vdW-DF2 relaxation of a crystal and its cell in VASP (138 atoms): 1,354 s on 16 vCPUs (Intel Xeon).", "single points on a crystal, up to r²SCAN+rVV10, in VASP (138 atoms): 383 s on 16 vCPUs (Intel Xeon).", "single points on a crystal, up to PBE0, in VASP (138 atoms): 2,289 s on 16 vCPUs (AMD EPYC).", "rev-vdW-DF2 single point on a molecule in its crystal's shape, in VASP, 2 runs (69 atoms): 101 to 229 s each on 32 vCPUs (AMD EPYC).", "a search of a molecule's shapes, with the learned potential OrbMol-v2 (69 atoms): 380 s on 8 vCPUs (AMD EPYC).", "rev-vdW-DF2 relaxation of a molecule in VASP, 2 runs (69 atoms): 488 to 555 s each on 32 vCPUs (AMD EPYC).", "single points on a molecule, up to r²SCAN+rVV10, in VASP (69 atoms): 401 s on 32 vCPUs (Intel Xeon).", "single points on a molecule, up to PBE0, in VASP (69 atoms): 393 s on 32 vCPUs (AMD EPYC)."]}